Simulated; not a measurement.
{"material": "Fm-3m La(111) on Pm-3m YB₆(111)", "family": "joints between two conductors", "design": {"substrate": "YB6", "film": "La Fm-3m", "fit": 1}, "method": "One abrupt interface between two stoichiometric slabs in vacuum, at 0 K, with the film strained to the substrate. Indices are on the axes of each space group's standard setting. Each crystal was relaxed beforehand in r²SCAN+rVV10 in VASP. The learned potential PET-MAD ranked its faces and endings, and with D3 chose the arrangement, and but for magnetic metals and some other magnets set the film's thinning and inner displacements and each slab's far face, which DFT holds as they are. r²SCAN+rVV10 in our DFT code (PAW, 480 eV, dipole correction) relaxed up to 6 Å on each side of the interface, and the same atoms of each slab alone, for up to three pairs of endings. The values are those of the pair with the highest work of separation less the cost of its two cuts, which is the potential's less what the bare slabs gain in DFT.", "check_against_measurements": {"summary": "The works were compared with published values for 30 pairs. The 6 pairs of solid elements, whose values rest on estimated surface energies, were 0.27 J/m² off (root mean square), but the 24 of a metal on a carbide, nitride or boride, mostly measured as liquid drops and then raised by 28% (the median by which the solid metals' calculated surface energies exceed their liquids' measured surface tensions), were 1.3 J/m² too high on average, and their differences hardly beat predicting none (1.15 against 1.26 J/m²). The work functions of 41 faces, nearly all of elements, were 0.31 eV off, and 0.11 eV too low on average. Works between other compounds, and the distance, are unchecked. About a fifth of the library was added after this comparison: most of its magnets, ordered alloys and semimetals, every crystal of over 24 atoms, and those with Pr, Nd or a noble gas.", "properties": {"work of separation": {"bar": "missed, with an error in a change of 1.18 J/m², against a bar of 0.45 and 1.44 for predicting no change", "least_change_taken_as_resolved": "1.45 J/m²"}, "contact potential": {"bar": "missed, with an error in a change of 0.41 eV, against a bar of 0.30 and 0.82 for predicting no change", "least_change_taken_as_resolved": "0.45 eV"}}}, "warnings": ["Nothing tests how far the two crystals would react in time, or whether this interface could be grown. Other faces, endings or oxygen contents can give very different values."], "caution": "Some of these results are doubtful; see the notes after them.", "substrate": {"formula": "YB6", "space_group": "Pm-3m", "lattice_lengths_A": [4.086, 4.086, 4.086], "face": "(111)", "cells_in_the_ending": 1, "outer_planes_before_relaxing": "B₃, Y at 0.5 Å, B₃ at 0.9 Å, B₃ at 2.4 Å", "on_the_relaxed_bare_face": "each element's outermost atom lies at a depth of 0.0 Å for B and 0.6 Å for Y", "bare_work_function_eV": 4.23}, "film": {"formula": "La", "space_group": "Fm-3m", "lattice_lengths_A": [5.255, 5.255, 5.255], "face": "(111)", "cells_in_the_ending": 1, "outer_planes_before_relaxing": "La, La at 3.0 Å", "note": "The lattice lengths are the unstrained crystal's, and the bare levels the strained film's.", "bare_work_function_eV": 3.39}, "fit": "7 cells of La(111) on 3 of YB₆(111), with [12-3] along [1-21], in 86.7 Å² and 133 atoms; the film is strained by +1.8% and +1.8% in the plane and −1.6% along its normal", "values": {"work_of_separation_J_per_m2": 2.17, "shortest_distance_across_A": 2.61, "contact_potential_eV": -0.84}, "standard_errors": {}, "definitions": {"work_of_separation_J_per_m2": "The energy to part the interface into two relaxed slabs, with the film still strained.", "shortest_distance_across_A": "The shortest distance between an atom of the substrate and one of the film.", "contact_potential_eV": "The film's work function less the substrate's, on the bare faces that join."}, "search": ["the learned potential PET-MAD, with D3's dispersion, relaxed 32 placings, and has a work of separation of 2.13 J/m² for this one", "YB₆ ends, before relaxing and in one cell of its face, in B₃, Y at 0.5 Å, B₃ at 0.9 Å, B₃ at 2.4 Å"], "other_endings": [], "bonding": "shortest distance across 2.61 Å (La–B, the film's atom first); contacts within 1.17 times their covalent radii and 0.7 Å of both atoms' shortest: La–B 30.0 per nm² at 2.61–3.38 Å, La–Y 2.3 per nm² at 3.43–3.45 Å", "structure": {"cell_A": [[0.0, 10.008, 0.0], [-8.667, -5.004, 0.0], [0.0, 0.0, 34.56]], "symbols": "B B B Y B B B B B B Y B B B B B B Y B B B B B B Y B B B B B B Y B B B B B B Y B B B B B B Y B B B B B B Y B B B B B B Y B B B B B B Y B B B B B B Y B B B B B B Y B B B B B B Y B B B B B B Y B B B B B B Y B B B La La La La La La La La La La La La La La La La La La La La La La La La La La La La", "substrate_atoms": 105, "positions_from_the_learned_potential_A": [[-0.8, 0.46, 6.86], [-2.88, 4.08, 6.86], [-4.97, 0.46, 6.86], [-5.79, 3.34, 7.45], [-2.03, 1.17, 7.59], [-2.89, 2.65, 7.59], [-3.74, 1.18, 7.59], [-3.75, 2.16, 9.04], [-2.89, 0.67, 9.04], [-2.03, 2.16, 9.04], [-5.78, 0.0, 9.54], [-4.9, 2.83, 9.98], [-5.78, 4.35, 9.98], [-6.66, 2.83, 9.98], [-6.64, 3.84, 11.39], [-5.78, 2.33, 11.39], [-4.91, 3.84, 11.39], [-2.89, 1.67, 11.84], [-7.79, 4.47, 12.33], [-5.84, 1.0, 12.31], [-3.74, 4.54, 12.28], [-0.86, 0.49, 13.66], [-2.89, 4.01, 13.67], [-4.93, 0.49, 13.66], [-5.94, 3.28, 14.41], [-2.04, 1.18, 14.51], [-2.91, 2.65, 14.51], [-3.75, 1.16, 14.52], [-3.76, 2.16, 15.94], [-2.89, 0.67, 15.95], [-2.03, 2.17, 15.93], [-5.42, -0.11, 16.2], [-4.91, 2.86, 16.79], [-5.76, 4.28, 17.08], [-6.47, 2.69, 17.18], [-3.69, 5.46, 6.86], [-5.77, -0.93, 6.86], [-7.86, 5.46, 6.86], [-0.01, 3.34, 7.45], [-4.92, 6.18, 7.59], [-5.78, -2.35, 7.59], [-6.63, 6.18, 7.59], [-6.64, -2.84, 9.04], [-5.78, 5.68, 9.04], [-4.92, 7.17, 9.04], [-8.67, -5.0, 9.54], [-7.79, -2.17, 9.98], [-0.0, 4.35, 9.98], [-0.88, 2.83, 9.98], [-0.87, 3.84, 11.39], [-8.67, -2.67, 11.39], [-7.8, -1.17, 11.39], [-5.78, -3.34, 11.84], [-1.99, 4.55, 12.32], [-8.65, -4.04, 12.28], [-6.68, -0.49, 12.33], [-3.78, 5.5, 13.71], [-5.77, -1.02, 13.71], [-7.79, -4.48, 13.71], [-8.61, -1.49, 14.37], [-4.93, 6.14, 14.66], [-5.75, -2.34, 14.66], [-6.66, -3.81, 14.66], [-6.65, -2.76, 16.1], [-5.84, 5.63, 16.11], [-4.84, 7.14, 16.1], [-0.09, 0.37, 16.2], [-7.87, -2.14, 17.08], [-0.23, 4.27, 17.17], [-0.86, 2.84, 16.75], [-6.58, 0.46, 6.86], [-8.66, 4.08, 6.86], [-2.08, 5.46, 6.86], [-2.9, -1.67, 7.45], [-7.81, 1.17, 7.59], [-8.66, 2.65, 7.59], [-0.85, 6.18, 7.59], [-0.86, 7.17, 9.04], [-0.0, 5.68, 9.04], [-7.81, 2.16, 9.04], [-2.89, 5.01, 9.54], [-2.01, 7.83, 9.98], [-2.89, -0.66, 9.98], [-3.77, -2.18, 9.98], [-3.76, -1.17, 11.39], [-2.89, 7.34, 11.39], [-2.02, 8.84, 11.39], [0.0, 6.67, 11.84], [-4.95, -0.5, 12.28], [-2.87, 6.03, 12.33], [-0.84, 9.46, 12.31], [-6.68, 0.5, 13.78], [-8.65, 3.98, 13.78], [-2.01, 5.53, 13.78], [-2.74, 8.23, 14.41], [-7.81, 1.15, 14.82], [-8.64, 2.68, 14.82], [-0.89, 6.2, 14.82], [-0.83, 7.25, 16.32], [-0.07, 5.68, 16.32], [-7.75, 2.11, 16.32], [-3.13, 4.71, 16.21], [-1.97, 8.08, 17.19], [-2.91, -0.67, 16.79], [-3.7, -2.13, 17.08], [-6.44, 3.48, 27.7], [-6.84, 1.34, 24.98], [-2.7, 2.68, 21.9], [-4.67, 3.16, 19.42], [-0.24, 5.62, 27.7], [-0.64, 3.48, 24.98], [-5.18, -0.27, 21.92], [-7.16, 0.34, 18.97], [-5.2, -0.1, 27.7], [-5.6, -2.24, 24.98], [-1.5, 9.05, 22.01], [-3.29, -0.59, 19.41], [-2.72, 2.76, 27.7], [-3.12, 0.62, 24.98], [-7.68, -3.09, 21.99], [-0.8, 2.45, 19.35], [-7.67, -2.96, 27.7], [-8.07, 4.91, 24.98], [-3.98, 6.24, 22.14], [-5.79, -3.33, 18.7], [-3.96, 6.34, 27.7], [-4.36, 4.19, 24.98], [-0.21, 5.52, 22.11], [-1.9, 6.02, 19.0], [-1.48, -0.81, 27.7], [-1.88, 7.05, 24.98], [-6.44, 3.35, 22.07], [-8.26, 3.63, 19.01]], "relaxed_positions_A": [[-0.8, 0.46, 6.86], [-2.88, 4.08, 6.86], [-4.97, 0.46, 6.86], [-5.79, 3.34, 7.45], [-2.03, 1.17, 7.59], [-2.89, 2.65, 7.59], [-3.74, 1.18, 7.59], [-3.75, 2.16, 9.04], [-2.89, 0.67, 9.04], [-2.03, 2.16, 9.04], [-5.78, 0.0, 9.54], [-4.9, 2.83, 9.98], [-5.78, 4.35, 9.98], [-6.66, 2.83, 9.98], [-6.64, 3.84, 11.39], [-5.78, 2.33, 11.39], [-4.91, 3.84, 11.39], [-2.89, 1.67, 11.84], [-7.78, 4.48, 12.36], [-5.82, 1.0, 12.34], [-3.75, 4.53, 12.33], [-0.85, 0.49, 13.73], [-2.88, 4.02, 13.72], [-4.92, 0.5, 13.72], [-5.87, 3.34, 14.56], [-2.02, 1.18, 14.61], [-2.88, 2.67, 14.61], [-3.74, 1.17, 14.61], [-3.75, 2.19, 16.04], [-2.89, 0.66, 16.04], [-2.0, 2.16, 16.05], [-5.48, 0.04, 16.35], [-4.91, 2.85, 16.93], [-5.77, 4.28, 17.24], [-6.51, 2.69, 17.27], [-3.69, 5.46, 6.86], [-5.77, -0.93, 6.86], [-7.86, 5.46, 6.86], [-0.01, 3.34, 7.45], [-4.92, 6.18, 7.59], [-5.78, -2.35, 7.59], [-6.63, 6.18, 7.59], [-6.64, -2.84, 9.04], [-5.78, 5.68, 9.04], [-4.92, 7.17, 9.04], [-8.67, -5.0, 9.54], [-7.79, -2.17, 9.98], [-0.0, 4.35, 9.98], [-0.88, 2.83, 9.98], [-0.87, 3.84, 11.39], [-8.67, -2.67, 11.39], [-7.8, -1.17, 11.39], [-5.78, -3.34, 11.84], [-2.0, 4.54, 12.34], [-8.64, -4.02, 12.33], [-6.67, -0.51, 12.36], [-3.77, 5.5, 13.78], [-5.76, -1.02, 13.77], [-7.78, -4.49, 13.77], [-8.61, -1.58, 14.54], [-4.91, 6.15, 14.78], [-5.75, -2.33, 14.77], [-6.65, -3.82, 14.78], [-6.66, -2.78, 16.22], [-5.81, 5.62, 16.22], [-4.85, 7.17, 16.21], [-0.17, 0.2, 16.37], [-7.83, -2.13, 17.23], [-0.18, 4.3, 17.29], [-0.83, 2.83, 16.92], [-6.58, 0.46, 6.86], [-8.66, 4.08, 6.86], [-2.08, 5.46, 6.86], [-2.9, -1.67, 7.45], [-7.81, 1.17, 7.59], [-8.66, 2.65, 7.59], [-0.85, 6.18, 7.59], [-0.86, 7.17, 9.04], [-0.0, 5.68, 9.04], [-7.81, 2.16, 9.04], [-2.89, 5.01, 9.54], [-2.01, 7.83, 9.98], [-2.89, -0.66, 9.98], [-3.77, -2.18, 9.98], [-3.76, -1.17, 11.39], [-2.89, 7.34, 11.39], [-2.02, 8.84, 11.39], [0.0, 6.67, 11.84], [-4.94, -0.51, 12.33], [-2.88, 6.04, 12.36], [-0.84, 9.47, 12.34], [-6.67, 0.49, 13.81], [-8.64, 3.98, 13.8], [-2.0, 5.54, 13.8], [-2.83, 8.26, 14.52], [-7.8, 1.13, 14.85], [-8.63, 2.68, 14.85], [-0.88, 6.19, 14.84], [-0.85, 7.21, 16.31], [-0.05, 5.65, 16.32], [-7.76, 2.13, 16.32], [-2.99, 4.74, 16.36], [-1.96, 8.02, 17.25], [-2.88, -0.69, 16.89], [-3.7, -2.12, 17.21], [-6.28, 4.32, 28.19], [-6.68, 2.18, 25.46], [-2.51, 3.29, 22.28], [-4.69, 3.09, 19.55], [-0.09, 6.47, 28.19], [-0.49, 4.32, 25.46], [-5.05, 0.37, 22.38], [-7.19, 0.17, 19.34], [-5.04, 0.75, 28.19], [-5.44, -1.4, 25.46], [-1.18, 9.64, 22.34], [-3.13, -0.56, 19.52], [-2.56, 3.61, 28.19], [-2.96, 1.46, 25.46], [-7.36, -2.4, 22.41], [-0.79, 2.53, 19.51], [-7.52, -2.11, 28.19], [-7.92, 5.75, 25.46], [-3.69, 6.93, 22.32], [-5.75, -3.33, 18.87], [-3.8, 7.18, 28.19], [-4.2, 5.04, 25.46], [0.01, 6.14, 22.47], [-1.8, 6.1, 19.27], [-1.32, 0.03, 28.19], [-1.72, 7.9, 25.46], [-6.28, 4.0, 22.66], [-8.15, 3.51, 19.38]], "largest_force_eV_per_A": 0.132}, "notes_on_the_results": {"warnings": ["The joined cell has rearranged, moving an atom of La in La by 2.4 Å, and another search could end elsewhere.", "Alone, the slab of La has rearranged, moving an atom of La by 2.1 Å, much as in the joined cell. Its bare levels are that slab's, and the work is measured against it."]}, "run_times": ["structure search with the learned potential PET-MAD and D3 (133 atoms): 397 s on 16 vCPUs (AMD EPYC).", "r²SCAN+rVV10 relaxation of a slab in our DFT code (133 atoms): 1,259 s on 16 vCPUs (AMD EPYC).", "r²SCAN+rVV10 single point of a slab in our DFT code, 2 runs (28 to 133 atoms): 108 to 588 s each on 16 vCPUs (AMD EPYC).", "r²SCAN+rVV10 relaxation of a slab in our DFT code (105 atoms): 44 s on 16 vCPUs (AMD EPYC).", "r²SCAN+rVV10 single point of a slab in our DFT code (105 atoms): 50 s on 16 vCPUs (AMD EPYC).", "r²SCAN+rVV10 relaxation of a slab in our DFT code (28 atoms): 259 s on 16 vCPUs (Intel Xeon)."]}